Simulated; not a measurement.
{"formula": "WMoS4", "space_group": "Cmm2", "property": "relaxed structure and formation energy", "method": {"name": "r²SCAN+rVV10", "program": "our DFT code", "known_error": "On layered crystals in our tests, it missed measured formation enthalpies by 0.08 eV per atom and volumes by 1.9% on average. Its competing phases and elements may have used one too. Put on one zero, their energies agreed within 0.13 meV per atom in nine of ten, but about one magnetic run in fifty ended in another state."}, "notes": ["A learned potential took the relaxation's first steps, and DFT finished it. No distortion of lower symmetry was looked for, except any that an order of spins or orbitals brings, so the crystal may be unstable against one.", "The values with spin–orbit coupling rest on a further run, with no atom moved. All the others leave it out. In our tests on six compounds, our DFT code and VASP differed by 0.01 eV per atom on average in the coupling's effect on the formation energy.", "The hull is built from a list of measured and predicted phases of these elements, in the same method. Most of those were relaxed by a learned potential and then loosely by DFT, which in a few left the potential's cell as it was.", "In our tests the cohesive energies of 22 transition metals missed by 0.4 eV per atom on average, and a compound carries its elements' errors in proportion.", "A label such as S1 counts that element's sites, in the structure's order.", "The formation energy is relative to bcc W, bcc Mo and orthorhombic S₈."], "caution": "Some of these results are doubtful; see the notes after them.", "values": {"formation_energy_eV_per_atom": -0.95, "energy_above_hull_meV_per_atom": 3, "cohesive_energy_eV_per_atom": 5.4, "band_gap_eV": 1.07, "gap_is_direct": false, "least_direct_gap_eV": 1.8, "density_g_per_cm3": 6.14, "volume_Å3_per_atom": 18.38, "magnetic_order": "none", "formation_energy_with_spin_orbit_eV_per_atom": -0.938, "band_gap_with_spin_orbit_eV": 1.02, "least_direct_gap_with_spin_orbit_eV": 1.63, "dimensions_of_bonding": 2, "is_polar": true, "nearest_neighbours_Å": {"W–S": 2.4, "Mo–S": 2.41}, "neighbours": {"W": "6 S (2 at 2.40 and 4 at 2.41 Å), 4 Mo (2 at 3.16 and 2 at 3.18 Å) and 2 W at 3.18 Å [WS₆ trigonal prism]", "Mo": "6 S at 2.41 Å, 4 W (2 at 3.16 and 2 at 3.18 Å) and 2 Mo at 3.18 Å [MoS₆ trigonal prism]", "S1": "1 W at 2.40 Å and 2 Mo at 2.41 Å", "S2": "2 W at 2.41 Å and 1 Mo at 2.41 Å"}, "lowest_mixture_of_other_formulas": [{"formula": "MoS2", "space_group": "P6_3/mmc", "share_of_atoms": 0.5, "formation_energy_eV_per_atom": -0.991, "structure_is_from": "the Materials Project"}, {"formula": "WS2", "space_group": "P6_3/mmc", "share_of_atoms": 0.5, "formation_energy_eV_per_atom": -0.916, "structure_is_from": "the Materials Project"}], "energy_above_that_mixture_meV_per_atom": 3}, "measured": ["Measured on MoWS4 (alloy, P63/mmc): band gap 1.4 eV (photoluminescence at ambient conditions).", "Measured on MoWS4 (alloy, P63/mmc): smallest direct gap 1.85 eV (photoluminescence).", "Measured on MoWS4 (alloy, P63/mmc): smallest direct gap 1.92 eV (80 K, reflectance)."], "structure": {"cell": {"a": 3.179, "b": 12.644, "c": 5.488}, "sites": [["W", "2a", 0, 0, 0], ["Mo", "2b", 0, 0.5, 0.4978], ["S", "4e", 0, 0.1233, 0.3318], ["S", "4e", 0, 0.3769, 0.833]], "relaxed_in": "r²SCAN+rVV10", "before_relaxation": {"source": "a calculated one from the Open Quantum Materials Database", "space_group": "Cmm2", "cell": {"a": 3.184, "b": 13.721, "c": 5.514}, "sites": [["W", "2a", 0, 0, 0], ["Mo", "2b", 0, 0.5, 0.498], ["S", "4e", 0, 0.1143, 0.3318], ["S", "4e", 0, 0.3858, 0.8327]]}}, "notes_on_the_results": {"notes": ["In a separate calculation of its elastic constants at 0 K, a strain lowered the structure's energy, so it came out mechanically unstable. These values are for it undistorted.", "The strongest bonds, judged by their lengths, form layers, and the shortest contact between those is S–S at 3.58 Å.", "Another structure of this formula, one from the Materials Project in space group P-6m2, lies 3 meV per atom below the crystal, which counts as a tie, and its volume is about 2% smaller.", "No moments survive from a start with parallel spins.", "The band gap is indirect, from the zone-boundary point k = (0, 1, 0) to a point near k = (0.19, 0, 0.5). The least direct gap lies at a point near k = (0.34, 0, 0). Here k is in the reciprocal axes of the conventional cell.", "At its size, the gap in r²SCAN+rVV10 is typically 20 to 40% too narrow, by our tests, and can be under half the real one."]}, "run_times": {"relaxation_and_ground_state": ["The learned potential PET-MAD, first guess at the structure, which DFT may not use (6 atoms): 14 s on 4 vCPUs (AMD EPYC).", "Our DFT code, r²SCAN+rVV10 single point, 2 runs (6 atoms): 4 s (48 k-points) and 7 s (80 k-points, spin-polarised) on 4 vCPUs (AMD EPYC).", "Our DFT code, r²SCAN+rVV10 relaxation (6 atoms, 80 k-points, 8 steps): 14 s on 4 vCPUs (AMD EPYC).", "Our DFT code, r²SCAN+rVV10 relaxation (6 atoms, 360 k-points, 4 steps): 9 s on 16 vCPUs (AMD EPYC).", "Our DFT code, r²SCAN+rVV10 single point with band energies, 3 runs (6 atoms, 120 k-points): from 6 s (bands at 19 k-points) to 12 s (bands at 100 k-points) on 4 vCPUs (AMD EPYC), summing to 25 s.", "Our DFT code, r²SCAN+rVV10+SOC single point with band energies (6 atoms, 48 k-points, bands at 13 k-points): 9 s on 4 vCPUs (AMD EPYC).", "Together these used 7.3 vCPU-minutes."]}}